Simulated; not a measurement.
{"formula": "Al2TeS4", "space_group": "I4/m", "property": "band gap under pressure", "method": {"name": "r²SCAN, from cells of slightly less and more volume with the shape and atoms relaxed, at 0 K", "program": "dft", "known_error": "In our tests of r²SCAN on nine mostly stiff crystals without moments, the gap's dE/d ln V was on average 1.0 eV from the measured one and its dE/dP 7 meV per GPa, though a soft crystal's error per GPa can be many times that."}, "notes": ["The slopes leave out spin–orbit coupling, which can change them.", "The remaining notes are on the crystal's structure and ground state.", "The gap in r²SCAN is typically 20 to 30% too narrow, by our tests."], "caution": "Some of these results are doubtful; see the notes after them.", "values": {"gap_slope_with_pressure_meV_per_GPa": -57.3, "gap_slope_with_log_volume_eV": 1.14, "least_direct_gap_slope_with_log_volume_eV": null, "hydrostatic_bulk_modulus_GPa": 19.9}, "structure": {"cell": {"a": 7.426, "c": 6.078}, "sites": [["Al", "4d", 0, 0.5, 0.25], ["Te", "2a", 0, 0, 0], ["S", "8h", 0.152, 0.3308, 0]], "relaxed_in": "r²SCAN", "starting_structure": "a calculated one from the Alexandria database"}, "ground_state": {"method": "r²SCAN", "program": "dft", "energy_above_hull_meV_per_atom": 21, "band_gap_eV": 2.0, "band_gap_with_spin_orbit_eV": 1.93, "magnetic_order": "none"}, "notes_on_the_results": {"notes": ["With 2% less and more volume (steps of 0.02 in ln V), and the shape and atoms relaxed, the pressure changes by +0.42 and −0.37 GPa, which is a bulk modulus of 19.9 GPa. Each 1% of volume changes a by 0.46% and c by 0.08%.", "The r²SCAN gap changes by −19 meV when squeezed and by +26 meV when stretched, so dE/d ln V is 1.14 eV and dE/dP is −57.3 meV per GPa.", "The least direct gap changes by −13 meV when squeezed and by +2 meV when stretched. Those make no single slope. The squeezed side alone gives a dE/d ln V of 0.66 eV and the stretched side 0.12, and neither counts as a result."]}, "run_times": {"this_property": ["r²SCAN relaxation in a fixed cell, 4 runs (7 atoms, 6×6×6 k-mesh): from 4 s (1 step) to 10 s (4 steps) on 16 vCPUs (AMD EPYC), summing to 26 s.", "r²SCAN relaxation in a fixed cell (7 atoms, 6×6×6 k-mesh, 2 steps): 10 s on 4 vCPUs (AMD EPYC).", "r²SCAN single point with band energies, 3 runs (7 atoms): from 6 s (63 k-points, bands at 38 k-points) to 7 s (45 k-points, bands at 39 k-points) on 4 vCPUs (AMD EPYC), summing to 20 s.", "Together these used 8.9 vCPU-minutes."]}}